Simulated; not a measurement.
{"formula": "La3Rh2Cu2Si4", "space_group": "Immm", "property": "orbital make-up of the electronic states", "method": {"name": "r²SCAN, with Löwdin's projections of the states", "program": "our DFT code", "known_error": "In our tests on 61 crystals, our DFT code and VASP agreed within 0.05 eV on a centre and 1 point on a share nine times in ten, but another choice of orbitals often changes a share by 10 to 60% of itself, and typically moves a centre by 0.1 eV, or by 0.3 for an early metal's d and 0.7 for a metal's p."}, "notes": ["Our DFT code projects the states on free atoms' orbitals, made orthogonal by Löwdin's method, and our own script averages over energy, so counts and shares are approximate.", "A shell's centre is the mean energy of the middle 80% of its filled states, over all its element's atoms, and its marks are the means around their 10% and 90% points. Its count includes its share of the bonds, so a formally empty shell has one too.", "Energies are from the Fermi level, and states are counted down to −12 eV, or −17 for La 5d and Si 3p. A shell may have gaps between its marks, so its centre is a mean and needn't be a level. Weight in a distant band can pull a mark far out, and the centre too.", "Densities of states are of both spins, and are converged to about 5%, except beside narrow peaks and in dips. Those at the Fermi level are averaged over about 0.1 eV, so beside a steep edge they take in its tail.", "The rest of the states lies in shells that aren't named, such as most elements' outer s, or in no orbital, as between the atoms. Most metals' empty p shells aren't projected on, so their neighbours' counts and shares take in part of that weight.", "The d shell of La is wide enough to take in part of the neighbours' states, so its weight in the filled states and at the Fermi level can be too high.", "The f shell of La is empty in the free atom, so its count is mixed in from other states, and its weight in the filled states and at the Fermi level depends much on the projection."], "values": {"filled_shells": {"La 5d": {"electrons_per_atom": 2.2, "centre_eV": -2.45, "lower_mark_eV": -7.3, "upper_mark_eV": -0.3}, "La 4f": {"electrons_per_atom": 0.2, "centre_eV": -2.0, "lower_mark_eV": -5.1, "upper_mark_eV": -0.3}, "Rh 4d": {"electrons_per_atom": 8.3, "centre_eV": -3.28, "lower_mark_eV": -5.3, "upper_mark_eV": -1.7}, "Cu 3d": {"electrons_per_atom": 9.7, "centre_eV": -3.48, "lower_mark_eV": -4.1, "upper_mark_eV": -2.7}, "Si 3p": {"electrons_per_atom": 3.0, "centre_eV": -2.97, "lower_mark_eV": -5.8, "upper_mark_eV": -0.7}}, "states_at_the_fermi_level_per_eV_per_atom": 0.54, "mean_states_per_eV_per_atom_in_ranges_from_the_fermi_level": {"−1.5 to 0 eV": 0.54, "−0.3 to 0 eV": 0.49, "0 to 0.3 eV": 0.56, "0 to 1.5 eV": 0.51}, "shares_at_the_fermi_level_percent": {"La 5d": 50, "Si 3p": 18, "Rh 4d": 13, "Cu 3d": 4, "La 4f": 4, "the rest": 11}, "states_at_the_fermi_level_per_eV_per_atom_of_its_element": {"La 5d": 0.99, "La 4f": 0.07, "Rh 4d": 0.39, "Cu 3d": 0.11, "Si 3p": 0.27}}, "structure": {"cell": {"a": 4.148, "b": 4.228, "c": 24.362}, "sites": [["La", "2a", 0, 0, 0], ["La", "4j", 0.5, 0, 0.147], ["Rh", "4i", 0, 0, 0.2491], ["Cu", "4j", 0.5, 0, 0.4024], ["Si", "4i", 0, 0, 0.45], ["Si", "4j", 0.5, 0, 0.3013]], "relaxed_in": "r²SCAN", "starting_structure": "a calculated one from the Open Quantum Materials Database"}, "ground_state": {"method": "r²SCAN", "program": "our DFT code", "energy_above_hull_meV_per_atom": 0, "magnetic_order": "none"}, "notes_on_the_results": {"notes": ["Within 1.5 eV of the Fermi level the density of states, per eV and atom and averaged over about 0.1 eV, is highest (0.78) at +0.45 eV. Within 1.5 eV of the Fermi level it is lowest (0.26) at the upper end of that range."]}, "run_times": {"this_property": ["Our DFT code, r²SCAN single point with density of states (11 atoms, 9×9×9 k-mesh, 16×16×16 k-mesh for the density of states): 64 s on 16 vCPUs (AMD EPYC)."]}}